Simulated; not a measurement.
{"formula": "SrFeF4", "space_group": "I4/mcm", "property": "lattice thermal conductivity", "of": {"temperature_K": 600}, "method": {"name": "the phonons' Boltzmann equation with three-phonon, four-phonon and isotope scattering but none by spins, and wave-like tunnelling between branches, on forces from r²SCAN+U", "program": "The DFT code, phono3py 4.13 and FourPhonon 1.3, with our own scripts for the force constants", "known_error": "In our tests near 300 K, some in PBEsol, crystals that were too anharmonic for this method or had imaginary modes came out at 0.3 to 4 times the measured value."}, "notes": ["The crystal is taken as perfectly ordered, and any mixing of its elements on one kind of site, as in a solid solution, would usually lower the conductivity, and greatly if their masses differ widely.", "The forces are those of the antiferromagnetic state that was calculated, at 0 K. Heat that the spins carry is left out, and so is their scattering of phonons. That scattering would lower the lattice's part, above all where the spins are disordered. In our test at 300 K, MnF₂, MnO and MnTe, and NiO and Fe₂O₃ with a U, came out at 0.7 to 1.4 times their measured conductivities, but Cr₂O₃ at 3.4 times.", "Wavevectors q are in the reciprocal axes of the conventional cell.", "The remaining notes are on the crystal's structure and ground state.", "In our tests on five chlorides and bromides, the gap in r²SCAN with a U was up to 1.5 eV too narrow. We have tested no fluoride, whose gap may be several eV too narrow.", "r²SCAN+U can choose the wrong magnetic order, or give one to a crystal that really has none."], "caution": "Some of these results are doubtful; see the notes after them.", "structure": {"cell": {"a": 5.697, "c": 10.898}, "sites": [["Sr", "4a", 0, 0, 0.25], ["Fe", "4d", 0, 0.5, 0], ["F", "16l", 0.1767, 0.6767, 0.1261]], "relaxed_in": "r²SCAN+U (U = 2.5 eV on Fe)", "starting_structure": "a calculated one from the Alexandria database"}, "values": {"conductivity_W_per_m_K": null}, "ground_state": {"method": "r²SCAN+U", "program": "dft", "energy_above_hull_meV_per_atom": 58, "magnetic_order": "antiferromagnetic", "kind_of_order_is_decided_in_this_method": false}, "notes_on_the_results": {"notes": ["Those differ slightly, which adds to the error of any difference between the runs, and can by itself fail a check.", "The conductivity isn't settled, since in displacements as large as thermal motion's at 600 K the cubic forces are 35.0% of the harmonic ones, and we trust force constants of the lattice at rest only up to 30%. The fitted force constants give no imaginary phonon.", "Its phonons' widths are on average 23.4% of their frequencies, counting none as over 100%, where we trust this perturbation theory only up to 8%. Without four-phonon scattering, whose calculated rates are unsure once they are so high, the mean width would be 14.8%. The solution itself came to 0.88 W/(m K), as a mean over directions. That and the figures below may be far off, and count as no values. In our tests, crystals that were too anharmonic mostly came out at 0.4 to 0.9 times their measured conductivities, but CuI at 4 times. The force constants were fitted to the forces in 40 randomly displaced supercells, with Born charges found by perturbation theory with PBEsol+U, on the crystal as relaxed in that, with a U of 3.5 eV on Fe.", "By direction, the solution came to 0.84 W/(m K) in the plane of a and b, and 0.97 along c.", "The heat capacity is 2.72 MJ/(m³ K). In displacements as large as classical thermal motion's, the cubic forces are 35% of the harmonic ones. The strongest bonds set that figure, which says little of a loosely held atom. Over all the modes, most of which carry little heat, the phonons' widths are on average 23.4% of their frequencies, and would be 14.8% without four-phonon scattering. Four-phonon collisions make 31% of the scattering of those that carry the heat.", "Half of the heat is carried by phonons below 84 cm⁻¹, and nine tenths below 287, in a spectrum that reaches 524 and whose widest gap runs from 366 to 420. Half is carried by free paths of over 0.51 nm, in modes that hold 4.3% of the heat capacity. Half is carried by phonons that are faster than 2.1 km/s, and half by those that live longer than 0.27 ps. These medians follow whichever modes still carry the heat, so more scattering can raise them.", "By frequency, in steps of 50 cm⁻¹ from zero, the shares of the heat are 34, 22, 16, 7, 9, 3 and 5%, with 4% above 350. By branch, counted from the lowest at each wavevector, the first 6 carry 16, 10, 15, 4, 4 and 5%, and the other 30 together 46%.", "These are the 8 modes with the largest shares of the heat on this mesh of 810 wavevectors, each with its number of equivalent wavevectors, its frequency, speed and lifetime, and their joint share: branch 3 at q = (0, 0, 1/5), ×2, 34 cm⁻¹, 5.5 km/s, 5.0 ps, 4.9%; branch 1 at q = (1/9, 0, 1/5), ×8, 21 cm⁻¹, 2.4 km/s, 4.3 ps, 2.9%; branch 3 at q = (1/9, 0, 0), ×4, 29 cm⁻¹, 4.4 km/s, 2.0 ps, 2.8%; branch 1 at q = (1/9, 1/9, 0), ×4, 20 cm⁻¹, 2.1 km/s, 9.4 ps, 2.5%; branch 1 at q = (1/9, 0, 0), ×4, 17 cm⁻¹, 2.6 km/s, 4.8 ps, 2.4%; branch 3 at q = (1/9, 0, 1/5), ×8, 44 cm⁻¹, 4.7 km/s, 0.73 ps, 1.8%; branch 2 at q = (1/9, 0, 1/5), ×8, 23 cm⁻¹, 2.7 km/s, 1.6 ps, 1.4%; branch 1 at q = (2/9, 1/9, 1/5), ×16, 36 cm⁻¹, 2.4 km/s, 1.2 ps, 1.2%. The modes nearest Γ also stand for the longer waves that the mesh misses, so their shares, and those of the lowest frequencies, depend on the mesh. The four-phonon rates are sampled at random, so the lifetime and share of a mode that is scattered mostly that way can be far off.", "It would be 20% higher without four-phonon scattering, the same with one isotope of each element, and the same by relaxation times, which treat every collision as resisting the flow. Tunnelling between modes gives 65% of it, or 0.57 W/(m K), which is left out of the shares of the heat above. Our own correction for the longest sound waves, which phono3py's mesh samples poorly, gives 3% of the conductivity. In grains of 100 nm, whose walls scatter every phonon, it is 0.87 W/(m K), or 99% as much. That includes 0.57 W/(m K) of tunnelling, which was calculated again with the walls' scattering added to the modes' widths. Of the heat in those grains, tunnelling aside, half is carried below 87 cm⁻¹ and nine tenths below 293, and the lowest three branches carry 39%. With tunnelling, the conductivity within such a grain is 0.83 W/(m K) along a, 0.83 along b and 0.95 along c. Tunnelling isn't calculated again for the mean values without four-phonon scattering and with one isotope of each element, but is held at 0.57 W/(m K).", "By the fitted force constants, the lowest optical mode at Γ is 53 cm⁻¹, with 98% of its kinetic energy on F; and the lowest mode of the waves that double the cell, at the zone-boundary point q = (0, 0, 1), is 26 cm⁻¹, with 82% of its kinetic energy on F and 18% on Sr. Under 40 cm⁻¹ the fit can be off by tens of cm⁻¹, and can hide a weak instability. A mode can be low because its atoms are heavy, so these shares needn't show which atom is held most loosely.", "At 600 K its phonons are strongly damped. Heat then also shifts their frequencies, which is left out, and can change the value by a third or more.", "A separate calculation of its harmonic spectrum, by frozen waves, found no imaginary mode at its own wavevectors.", "The remaining notes are on the crystal's structure and ground state.", "Another structure of this formula, one built by analogy with a form of BaFeF₄, in space group Cmc2_1, lies 24 meV per atom below the crystal.", "The magnetic order is undecided, since the lowest states are too close to rank with confidence."]}, "run_times": {"this_property": ["Drawing of randomly displaced supercells: 2 s on 4 vCPUs (AMD EPYC).", "r²SCAN+U single point, 35 runs (spin-polarised): from 34 s (72 atoms, 2 k-points) to 9.9 min (120 atoms, 6 k-points) on 16 vCPUs, summing to 96 min.", "r²SCAN+U single point, with its SCF unconverged, 5 runs (spin-polarised): from 11 min (96 atoms, 4 k-points) to 38 min (120 atoms, 6 k-points) on 16 vCPUs (AMD EPYC), summing to 1.9 h.", "r²SCAN+U single point, 7 runs (spin-polarised): from 19 min (120 atoms, 2 k-points) to 30 min (96 atoms, 4 k-points) on 32 vCPUs, summing to 2.8 h.", "r²SCAN+U single point, 2 runs (spin-polarised): 9.0 min (120 atoms, 1 k-point) and 15 min (96 atoms, 6 k-points) on 16 vCPUs (AMD EPYC).", "PBEsol+U single point, 5 runs (24 atoms, spin-polarised): from 9 s (16 k-points, light settings) to 26 s (128 k-points) on 4 vCPUs (AMD EPYC), summing to 72 s.", "PBEsol+U search for the lowest filling of the orbitals, 2 runs (24 atoms, 8 k-points, spin-polarised, light settings): 11 to 46 s each on 4 vCPUs (AMD EPYC).", "PBEsol+U relaxation (24 atoms, 36 k-points, spin-polarised, 5 steps): 11 s on 16 vCPUs (AMD EPYC).", "PBEsol+U single point with band energies, 2 runs (24 atoms, 128 k-points, spin-polarised): 16 s (bands at 42 k-points) and 20 s (bands at 21 k-points) on 16 vCPUs (AMD EPYC).", "PBEsol+U DFPT permittivity and Born charges with their ground state (24 atoms, 36 k-points, further k-points of its own for the field's response, spin-polarised): 44 s on 16 vCPUs (AMD EPYC).", "phono3py and FourPhonon, phonon Boltzmann transport with three-phonon scattering and randomly sampled four-phonon processes, after a fit of force constants to given forces (12 atoms, 810 three-phonon q-points): 3.3 min on 16 vCPUs (Intel Xeon).", "Together these used 152 vCPU-hours."]}}